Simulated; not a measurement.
{"formula": "LiTaO2F2", "space_group": "P2_1/c", "property": "relaxed structure and formation energy", "method": {"name": "r²SCAN", "program": "dft", "known_error": "On oxides and halides in our tests, it missed measured formation enthalpies by 0.07 eV per atom and volumes by 1% on average. Its competing phases and elements may have used any of our builds. Put on one zero, their energies agreed within 0.13 meV per atom in nine of ten, but about one magnetic run in fifty ended in another state."}, "notes": ["A learned potential took the relaxation's first steps, and DFT finished it. No distortion of lower symmetry was looked for, except any that an order of spins or orbitals brings, so the crystal may be unstable against one.", "The values with spin–orbit coupling rest on a further run, with no atom moved. All the others leave it out.", "The hull is built from a list of measured and predicted phases of these elements, in the same method. Most of those were relaxed by a learned potential and then loosely by DFT, which in a few left the potential's cell as it was.", "In our tests the cohesive energies of 22 transition metals missed by 0.4 eV per atom on average, and a compound carries its elements' errors in proportion.", "A label such as O1 counts that element's sites, in the structure's order.", "The formation energy is relative to bcc Li, bcc Ta, O₂ molecules and F₂ molecules.", "Our list of phases has no other structure of this formula, so none was compared.", "In a wide-gap oxide of Ti, V, Nb, Ta, Mo or W, the gap in r²SCAN is typically 0 to 15% below the measured edge of absorption, by our tests."], "values": {"formation_energy_eV_per_atom": -3.238, "energy_above_hull_meV_per_atom": 7, "cohesive_energy_eV_per_atom": 6.07, "band_gap_eV": 4.66, "gap_is_direct": false, "least_direct_gap_eV": 4.73, "density_g_per_cm3": 6.31, "volume_Å3_per_atom": 11.31, "magnetic_order": "none", "formation_energy_with_spin_orbit_eV_per_atom": -3.236, "band_gap_with_spin_orbit_eV": 4.61, "least_direct_gap_with_spin_orbit_eV": 4.68, "dimensions_of_bonding": 3, "is_polar": false, "nearest_neighbours_Å": {"Ta–O": 1.88, "Li–F": 1.93, "Ta–F": 2.01}, "neighbours": {"Li": "4 F (1 at 1.93, 2 at 2.02 and 1 at 2.14 Å) and 2 O at 2.11 and 2.55 Å [LiF₄O₂ octahedron, uneven bonds, angles 72 to 107°]", "Ta": "4 O at 1.88 to 2.04 Å and 2 F at 2.01 and 2.02 Å [TaO₄F₂ octahedron, angles 81 to 100°]", "O1": "2 Ta at 1.88 and 2.04 Å and 1 Li at 2.11 Å", "O2": "2 Ta at 1.91 and 1.92 Å (139° apart) and 1 Li at 2.55 Å", "F1": "2 Li at 1.93 and 2.02 Å and 1 Ta at 2.02 Å", "F2": "1 Ta at 2.01 Å and 2 Li at 2.02 and 2.14 Å"}, "shortest_distances_of_other_pairs_Å": {"Li–Ta": 3.21, "Li–Li": 3.43, "Ta–Ta": 3.59}, "lowest_mixture_of_other_formulas": [{"formula": "TaO2F", "space_group": "P3_121", "share_of_atoms": 0.667, "formation_energy_eV_per_atom": -3.283, "structure_is_from": "our own calculations"}, {"formula": "LiF", "space_group": "Fm-3m", "share_of_atoms": 0.333, "formation_energy_eV_per_atom": -3.171, "structure_is_from": "the Materials Project"}], "energy_above_that_mixture_meV_per_atom": 7}, "structure": {"cell": {"a": 7.539, "b": 5.056, "c": 7.286, "beta": 102.2}, "sites": [["Li", "4e", 0.146, 0.2302, 0.3408], ["Ta", "4e", 0.3308, 0.7366, 0.1774], ["O", "4e", 0.3004, 0.6131, 0.9294], ["O", "4e", 0.4465, 0.0739, 0.8001], ["F", "4e", 0.0906, 0.5693, 0.1923], ["F", "4e", 0.1889, 0.0634, 0.0844]], "relaxed_in": "r²SCAN", "before_relaxation": {"source": "a guess, made by putting other elements into another crystal's structure, and relaxing or resizing it with learned potentials", "space_group": "P2_1/c", "cell": {"a": 7.595, "b": 5.049, "c": 7.254, "beta": 102.05}, "sites": [["Li", "4e", 0.1408, 0.2292, 0.3463], ["Ta", "4e", 0.3315, 0.7387, 0.1799], ["O", "4e", 0.2993, 0.6108, 0.931], ["O", "4e", 0.449, 0.0695, 0.8027], ["F", "4e", 0.0934, 0.5659, 0.1938], ["F", "4e", 0.1871, 0.0626, 0.0863]]}}, "notes_on_the_results": {"notes": ["Through its 2 O and 4 F, Li shares edges with 2 Ta, and corners with 4 Li (Li–F–Li 120 to 123°) and 4 Ta. Through its 4 O and 2 F, Ta shares edges with 2 Li, and corners with 4 Li and 4 Ta (Ta–O–Ta 137 to 139°).", "The relaxed crystal is itself among the listed phases, one built by analogy with a form of LiNbO₂F₂.", "No moments survive from a start with parallel spins.", "The band gap is indirect, from a point near k = (0.17, 0, −0.44) to the zone-boundary point k = (0.5, 0, 0). The least direct gap lies at a point near k = (0.33, 0, −0.4). Here k is in the reciprocal axes of the conventional cell."]}, "run_times": {"relaxation_and_ground_state": ["The learned potential PET-MAD, first guess at the structure, which DFT may not use (24 atoms): 16 s on 4 vCPUs (AMD EPYC).", "r²SCAN single point, 2 runs (24 atoms): 11 s (24 k-points) and 20 s (36 k-points, spin-polarised) on 4 vCPUs (Intel Xeon).", "r²SCAN single point (24 atoms, 150 k-points): 15 s on 16 vCPUs (Intel Xeon).", "r²SCAN relaxation (24 atoms, 36 k-points, 6 steps): 21 s on 16 vCPUs (AMD EPYC).", "r²SCAN single point with band energies, 2 runs (24 atoms, 36 k-points): 6 s (bands at 38 k-points) and 18 s (bands at 103 k-points) on 16 vCPUs (Intel Xeon).", "r²SCAN+SOC single point with band energies (24 atoms, 24 k-points, bands at 17 k-points): 12 s on 16 vCPUs (Intel Xeon).", "Together these used 22 vCPU-minutes."]}}